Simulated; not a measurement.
{"formula": "BiWSbO6", "space_group": "C2", "property": "Seebeck coefficient against doping and temperature", "of": {"carriers": "holes"}, "method": {"name": "Boltzmann equation at a constant relaxation time, on HSE06's bands with spin–orbit coupling, as our own script fitted them to its levels and r²SCAN's", "program": "The DFT code and BoltzTraP2 26.3.1", "known_error": "In our only tests with gaps over 1 eV in r²SCAN, on three oxides and TiCoSb, whose gaps reach 2.2 eV, it fell short of all 14 measured coefficients, typically by a third. Our checks add no k-points between the lines that a note describes, so a value can occasionally be off by several times what they show, above all where many bands cross near an edge, as in a supercell."}, "notes": ["Each mass is that of one parabolic band with as many holes and the same conductivity or Seebeck coefficient.", "The values without an axis are for grains of all orientations side by side. In so low a symmetry the axes are the conductivity's principal ones, which are found anew at each doping and temperature.", "While one sign of carrier conducts, the coefficient depends on how the relaxation time changes with energy, and not on its length. The second set of values has scattering in proportion to the density of states, which in doped crystals missed measurements by more, nearly always falling short, and sometimes had the wrong sign.", "The highest power factor is sought among the dopings of 10¹⁷ to 10²¹ per cm³ that give the coefficient the carriers' own sign, and leave the Fermi level within 0.5 eV of the gap.", "Doping only moves the Fermi level in the static crystal's bands, which is crude at 10²¹ per cm³. Phonon drag and polarons are left out, and whether the crystal can be so doped or so heated isn't calculated.", "The remaining notes are on the crystal's structure and ground state.", "With spin–orbit coupling a gap in r²SCAN is usually too narrow, so it needn't be nearer the real one than the gap without."], "values": {"net_doping_per_cm3": [1e+18, 1e+19, 1e+20, 1e+21], "seebeck_coefficient_microvolt_per_K": {"300 K": [648, 450, 255, 81], "600 K": [719, 521, 323, 132], "900 K": [757, 558, 360, 165]}, "seebeck_coefficient_with_scattering_by_density_of_states_microvolt_per_K": {"300 K": [592, 394, 204, 57], "600 K": [682, 484, 288, 108], "900 K": [730, 532, 335, 146]}, "seebeck_coefficient_by_axis_microvolt_per_K": {"best conducting": {"300 K": [659, 461, 267, 94], "600 K": [729, 531, 333, 138], "900 K": [759, 560, 362, 162]}, "second": {"300 K": [642, 444, 248, 59], "600 K": [694, 495, 296, 93], "900 K": [782, 584, 388, 208]}, "third": {"300 K": [624, 425, 230, 56], "600 K": [713, 514, 318, 148], "900 K": [724, 526, 327, 127]}}, "conductivity_over_relaxation_time_1e18_per_ohm_m_s": {"300 K": [0.012, 0.12, 1.2, 9.5], "600 K": [0.0094, 0.094, 0.92, 7.8], "900 K": [0.0076, 0.076, 0.75, 6.6]}, "conductivity_over_relaxation_time_by_axis_1e18_per_ohm_m_s": {"best conducting": {"300 K": [0.02, 0.2, 2.0, 18], "600 K": [0.017, 0.17, 1.7, 15], "900 K": [0.015, 0.15, 1.4, 13]}, "second": {"300 K": [0.0085, 0.085, 0.83, 6.2], "600 K": [0.0058, 0.058, 0.57, 4.2], "900 K": [0.0042, 0.042, 0.41, 3.8]}, "third": {"300 K": [0.0075, 0.074, 0.7, 4.3], "600 K": [0.0049, 0.049, 0.48, 3.8], "900 K": [0.0041, 0.041, 0.4, 3.1]}}, "fermi_level_below_the_valence_band_top_eV": {"300 K": [-0.13, -0.07, -0.01, 0.09], "600 K": [-0.32, -0.2, -0.08, 0.07], "900 K": [-0.53, -0.35, -0.17, 0.03]}, "conductivity_mass_in_electron_masses": {"300 K": [2.3, 2.3, 2.4, 3.0], "600 K": [3.0, 3.0, 3.1, 3.6], "900 K": [3.7, 3.7, 3.8, 4.3]}, "seebeck_mass_in_electron_masses": {"300 K": [3.3, 3.3, 3.3, 2.8], "600 K": [2.9, 2.9, 2.8, 2.5], "900 K": [2.6, 2.6, 2.5, 2.4]}, "highest_power_factor_over_relaxation_time_1e10_W_per_m_K2_s": {"300 K": 9.6, "600 K": 15, "900 K": 18}, "doping_at_that_power_factor_per_cm3": {"300 K": 3e+20, "600 K": 5e+20, "900 K": 8e+20}, "seebeck_coefficient_at_that_power_factor_microvolt_per_K": {"300 K": 164, "600 K": 181, "900 K": 184}, "gap_of_these_bands_eV": 2.95}, "structure": {"cell": {"a": 16.363, "b": 5.648, "c": 5.505, "beta": 90.09}, "sites": [["Bi", "4c", 0.1756, 0, 0.0138], ["W", "2a", 0, 0.5661, 0], ["W", "2b", 0, 0.07, 0.5], ["Sb", "4c", 0.1727, 0.4658, 0.4877], ["O", "4c", 0.0089, 0.3619, 0.7523], ["O", "4c", 0.0082, 0.8689, 0.7466], ["O", "4c", 0.1128, 0.1397, 0.4663], ["O", "4c", 0.1099, 0.6403, 0.0331], ["O", "4c", 0.2447, 0.3163, 0.239], ["O", "4c", 0.2563, 0.8139, 0.2592]], "relaxed_in": "r²SCAN", "starting_structure": "a calculated one from the Materials Project"}, "ground_state": {"method": "r²SCAN", "program": "dft", "energy_above_hull_meV_per_atom": 13, "magnetic_order": "none"}, "notes_on_the_results": {"notes": ["The bands are r²SCAN's, corrected by a fit to HSE06's own levels at 36 k-points. Near the edges the fit misses a point that is left out of it by about 2 meV, on average.", "The bands have a gap of 2.95 eV, against a gap of 2.24 eV in r²SCAN with spin–orbit coupling.", "Within 0.3 eV of their top, the valence bands have maxima at a point near k = (0.99, 0.32, −0.5) (2 valleys) and at a point near k = (0.01, 0.43, −0.5) (2 valleys, 0.18 eV lower). Here k is in the reciprocal axes of the conventional cell. Valleys with a barrier of under 15 meV between them count as one. Where two bands cross, the interpolation can make the crossing look like a valley.", "The sums count the calculated bands' states within 1.2 eV of the band edges, with BoltzTraP2's limit on the Fermi function's argument (fd._FD_XMAX) set to 60. For the second set, our script finds the mean squared velocity at each energy in bins of 0.005 meV, on up to eight randomly shifted k-meshes.", "BoltzTraP2 interpolated the bands from 1,689 k-points that symmetry leaves distinct, and misses further points near the edges by about 1 meV. The crystal's lattice planes lie up to 8.2 Å apart, so each k-point near a band edge was put on a line of 16 across the zone, at right angles to those planes. As a check, the sums were repeated with lines of half as many, and with a Fourier series that is smoother from one line to the next, each time with other random shifts. That changes the given tables of Seebeck coefficients and conductivities by 2% or less, with a coefficient's size taken as at least 86 μV/K and at most 500.", "The remaining notes are on the crystal's structure and ground state.", "Without spin–orbit coupling, a wide gap in r²SCAN of an oxide of Bi is typically within about 10% of the measured edge of absorption."]}, "run_times": {"this_property": ["r²SCAN+SOC single point with band energies, 9 runs (18 atoms, 36 k-points): from 11 s (bands at 6 k-points) to 92 s (bands at 86 k-points) on 16 vCPUs, summing to 5.8 min.", "Gaussian-process model of a hybrid's correction to the bands, 3 runs: 3 to 6 s each on 4 vCPUs, summing to 14 s.", "HSE06+SOC single point with band energies, 2 runs (18 atoms, 15 k-points, light settings): 3.8 min (bands at 18 k-points) and 4.8 min (bands at 12 k-points) on 16 vCPUs.", "r²SCAN+SOC single point with band energies, 13 runs (18 atoms, 36 k-points): from 72 s to 4.8 min (both of those: bands at 93 k-points) on 16 vCPUs (Intel Xeon), summing to 35 min.", "BoltzTraP2, band interpolation and Boltzmann transport, 3 runs (18 atoms, 14 bands): from 23 s (1,689 irreducible k-points) to 25 s (849 irreducible k-points) on 4 vCPUs (AMD EPYC), summing to 71 s.", "BoltzTraP2, band interpolation and search for valleys (18 atoms, 14 bands, 482 irreducible k-points): 5 s on 4 vCPUs (AMD EPYC).", "Together these used 13 vCPU-hours."]}}